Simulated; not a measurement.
{"formula": "Ca2AgGa", "space_group": "Fm-3m", "property": "orbital make-up of the electronic states", "method": {"name": "r²SCAN, with Löwdin's projections of the states", "program": "our DFT code", "known_error": "In our tests on 61 crystals, our DFT code and VASP agreed within 0.05 eV on a centre and 1 point on a share nine times in ten, but another choice of orbitals often changes a share by 10 to 60% of itself, and typically moves a centre by 0.1 eV, or by 0.3 for an early metal's d and 0.7 for a metal's p."}, "notes": ["Our DFT code projects the states on free atoms' orbitals, made orthogonal by Löwdin's method, and our own script averages over energy, so counts and shares are approximate.", "A shell's centre is the mean energy of the middle 80% of its filled states, over all its element's atoms, and its marks are the means around their 10% and 90% points. Its count includes its share of the bonds, so a formally empty shell has one too.", "Energies are from the Fermi level, and states are counted down to −12 eV, or −17 for Ga 4s and Ga 4p. A shell may have gaps between its marks, so its centre is a mean and needn't be a level. Weight in a distant band can pull a mark far out, and the centre too.", "Densities of states are of both spins, and are converged to about 5%, except beside narrow peaks and in dips. Those at the Fermi level are averaged over about 0.1 eV, so beside a steep edge they take in its tail.", "The rest of the states lies in shells that aren't named, such as most elements' outer s, or in no orbital, as between the atoms. Most metals' empty p shells aren't projected on, so their neighbours' counts and shares take in part of that weight.", "The empty d shell of Ca is projected on for the shares, and not for the counts.", "The d shell of Ca is wide enough to take in part of the neighbours' states, so its weight at the Fermi level can be too high."], "structure": {"cell": {"a": 7.335}, "sites": [["Ca", "8c", 0.25, 0.25, 0.25], ["Ag", "4a", 0, 0, 0], ["Ga", "4b", 0.5, 0.5, 0.5]], "relaxed_in": "r²SCAN", "starting_structure": "a calculated one from the Alexandria database"}, "values": {"filled_shells": {"Ag 4d": {"electrons_per_atom": 9.9, "centre_eV": -4.79, "lower_mark_eV": -4.9, "upper_mark_eV": -4.6}, "Ga 4s": {"electrons_per_atom": 1.6, "centre_eV": -5.77, "lower_mark_eV": -6.6, "upper_mark_eV": -2.9}, "Ga 4p": {"electrons_per_atom": 3.3, "centre_eV": -1.15, "lower_mark_eV": -3.4, "upper_mark_eV": -0.2}}, "states_at_the_fermi_level_per_eV_per_atom": 0.6, "mean_states_per_eV_per_atom_in_ranges_from_the_fermi_level": {"−1.5 to 0 eV": 0.58, "−0.3 to 0 eV": 0.62, "0 to 0.3 eV": 0.55, "0 to 1.5 eV": 0.38}, "shares_at_the_fermi_level_percent": {"Ga 4p": 49, "Ca 3d": 35, "Ag 4d": 3, "Ga 4s": 1, "the rest": 12}, "states_at_the_fermi_level_per_eV_per_atom_of_its_element": {"Ca 3d": 0.42, "Ag 4d": 0.071, "Ga 4s": 0.014, "Ga 4p": 1.16}}, "ground_state": {"method": "r²SCAN", "program": "our DFT code", "energy_above_hull_meV_per_atom": 46, "magnetic_order": "none"}, "notes_on_the_results": {"notes": ["Within 1.5 eV of the Fermi level the density of states, per eV and atom and averaged over about 0.1 eV, is highest (0.95) at −0.65 eV. It stays above half of that from −0.93 to +0.23 eV. Within 1.5 eV of the Fermi level it is lowest (0.17) at +1.05 eV."]}, "run_times": {"this_property": ["Our DFT code, r²SCAN single point with density of states, 2 runs (4 atoms, 9×9×9 k-mesh, 16×16×16 k-mesh for the density of states): 17 to 19 s each on 4 vCPUs (Intel Xeon).", "Of these, the runs added for the analysis of the shells (methods run: r²SCAN) used 68 vCPU-seconds.", "Of these, the runs added for the analysis of the Fermi level (methods run: r²SCAN) used 76 vCPU-seconds.", "A calculation may also rest on runs that weren't added for it."]}}